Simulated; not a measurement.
{"formula": "Cr(Se2O5)(HSeO3)", "space_group": "Pnma", "property": "band gap", "method": {"name": "HSE06, without phonons or spin–orbit coupling", "program": "dft", "known_error": "In our tests on 44 magnetic insulators of 3d metals, HSE06 missed the measured gap, mostly an edge of absorption, by 0.7 eV on average, and was usually too wide."}, "notes": ["Excitations within a partly filled d shell can absorb light far below this gap.", "Coordinates of k are in the reciprocal axes of the conventional cell.", "The remaining notes are on the crystal's structure and ground state.", "r²SCAN+U can choose the wrong magnetic order, or give one to a crystal that really has none."], "caution": "The crystal's structure or ground state is in some doubt; see the notes after the results.", "structure": {"cell": {"a": 8.852, "b": 11.273, "c": 7.598}, "sites": [["Cr", "4a", 0, 0, 0], ["H", "4c", 0.134, 0.25, 0.4469], ["Se", "4c", 0.4869, 0.25, 0.3046], ["Se", "8d", 0.2206, 0.6074, 0.2931], ["O", "4c", 0.0258, 0.25, 0.4236], ["O", "4c", 0.1852, 0.25, 0.7797], ["O", "8d", 0.0951, 0.1348, 0.1282], ["O", "8d", 0.1176, 0.0308, 0.7836], ["O", "8d", 0.1665, 0.6031, 0.0811]], "relaxed_in": "r²SCAN+U (U = 1 eV on Cr)", "starting_structure": "a calculated one from the Materials Project"}, "values": {"band_gap_eV": 4.64, "gap_type": "direct", "valence_top_at": "Γ", "conduction_bottom_at": "Γ", "least_direct_gap_eV": 4.64, "sizes_of_the_largest_moments_within_atomic_spheres_μB": {"Cr": 2.45}}, "ground_state": {"method": "r²SCAN+U", "program": "dft", "energy_above_hull_meV_per_atom": 8, "band_gap_eV": 3.29, "magnetic_order": "antiferromagnetic"}, "notes_on_the_results": {"notes": ["The valence bands are as high at the zone-boundary point k = (0, 0.5, 0), to within 0.01 eV.", "The remaining notes are on the crystal's structure and ground state.", "The crystal lies 8 meV per atom above another structure of this formula, one from the Materials Project in space group P2_1/c."]}, "run_times": {"this_property": ["HSE06 single point with band energies (52 atoms, 8 k-points, bands at 4 k-points, spin-polarised): 94 s on 32 vCPUs (AMD EPYC)."]}}